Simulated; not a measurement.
{"formula": "Zn(AsF6)F", "space_group": "Imma", "property": "Seebeck coefficient against doping and temperature", "of": {"carriers": "holes"}, "method": {"name": "Boltzmann equation at a constant relaxation time, on r²SCAN's bands with spin–orbit coupling", "program": "The DFT code and BoltzTraP2 26.3.1", "known_error": "In our only tests with gaps over 1 eV in r²SCAN, on three oxides and TiCoSb, whose gaps reach 2.2 eV, it fell short of all 14 measured coefficients, typically by a third."}, "notes": ["BoltzTraP2 interpolated the bands from 103 k-points that symmetry leaves distinct, and misses further points near the edges by about 1 meV.", "Each mass is that of one parabolic band with as many holes and the same conductivity or Seebeck coefficient.", "While one sign of carrier conducts, the coefficient depends on how the relaxation time changes with energy, and not on its length. The second set of values has scattering in proportion to the density of states, which in doped crystals missed measurements by more, nearly always falling short, and sometimes had the wrong sign.", "The highest power factor is sought among the dopings of 10¹⁷ to 10²¹ per cm³ that give the coefficient the carriers' own sign, and leave the Fermi level within 0.5 eV of the gap.", "Doping only moves the Fermi level in the static crystal's bands, which is crude at 10²¹ per cm³. Phonon drag and polarons are left out, and whether the crystal can be so doped or so heated isn't calculated.", "The remaining notes are on the crystal's structure and ground state.", "The gap of a halide in r²SCAN is typically 25 to 35% too narrow, by our tests."], "caution": "Some of these results are doubtful; see the notes after them.", "structure": {"cell": {"a": 7.064, "b": 10.792, "c": 6.656}, "sites": [["Zn", "4c", 0.25, 0.25, 0.25], ["As", "4a", 0, 0, 0], ["F", "4e", 0, 0.25, 0.3457], ["F", "8h", 0, 0.0249, 0.7475], ["F", "16j", 0.1768, 0.1141, 0.0288]], "relaxed_in": "r²SCAN", "starting_structure": "a guess, made by putting other elements into another crystal's structure, and relaxing or resizing it with learned potentials"}, "values": {"net_doping_per_cm3": [1e+18, 1e+19, 1e+20, 1e+21], "seebeck_coefficient_microvolt_per_K": {"300 K": [640, 442, 251, 96], "600 K": [730, 531, 334, 147], "900 K": [765, 566, 368, 171]}, "seebeck_coefficient_with_scattering_by_density_of_states_microvolt_per_K": {"300 K": [569, 372, 184, 63], "600 K": [686, 488, 294, 138], "900 K": [748, 550, 354, 173]}, "seebeck_coefficient_by_axis_microvolt_per_K": {"a": {"300 K": [650, 453, 262, 107], "600 K": [744, 546, 349, 160], "900 K": [777, 578, 380, 181]}, "b": {"300 K": [619, 421, 229, 61], "600 K": [686, 488, 290, 92], "900 K": [713, 514, 315, 112]}, "c": {"300 K": [608, 410, 216, 44], "600 K": [672, 474, 276, 78], "900 K": [701, 503, 304, 101]}}, "conductivity_over_relaxation_time_1e18_per_ohm_m_s": {"300 K": [0.011, 0.11, 1.1, 9.3], "600 K": [0.0094, 0.094, 0.93, 8.5], "900 K": [0.0083, 0.083, 0.83, 7.7]}, "conductivity_over_relaxation_time_by_axis_1e18_per_ohm_m_s": {"a": {"300 K": [0.023, 0.23, 2.3, 22], "600 K": [0.022, 0.22, 2.2, 21], "900 K": [0.021, 0.21, 2.0, 20]}, "b": {"300 K": [0.0067, 0.067, 0.64, 4.3], "600 K": [0.0044, 0.044, 0.43, 3.1], "900 K": [0.0031, 0.031, 0.3, 2.3]}, "c": {"300 K": [0.0035, 0.035, 0.33, 1.8], "600 K": [0.002, 0.02, 0.19, 1.3], "900 K": [0.0014, 0.014, 0.13, 0.95]}}, "fermi_level_below_the_valence_band_top_eV": {"300 K": [-0.13, -0.07, 0.0, 0.1], "600 K": [-0.31, -0.19, -0.07, 0.08], "900 K": [-0.52, -0.34, -0.16, 0.05]}, "conductivity_mass_in_electron_masses": {"300 K": [2.5, 2.5, 2.6, 3.0], "600 K": [3.0, 3.0, 3.0, 3.3], "900 K": [3.4, 3.4, 3.4, 3.7]}, "seebeck_mass_in_electron_masses": {"300 K": [3.1, 3.1, 3.2, 3.4], "600 K": [3.1, 3.1, 3.1, 3.0], "900 K": [2.7, 2.7, 2.7, 2.5]}, "highest_power_factor_over_relaxation_time_1e10_W_per_m_K2_s": {"300 K": 9.4, "600 K": 19, "900 K": 23}, "doping_at_that_power_factor_per_cm3": {"300 K": 5e+20, "600 K": 8e+20, "900 K": 9e+20}, "seebeck_coefficient_at_that_power_factor_microvolt_per_K": {"300 K": 134, "600 K": 168, "900 K": 184}, "gap_of_these_bands_eV": 4.57}, "ground_state": {"method": "r²SCAN", "program": "dft", "energy_above_hull_meV_per_atom": 1, "magnetic_order": "none"}, "notes_on_the_results": {"notes": ["The bands have a gap of 4.57 eV, against a gap of 4.58 eV without spin–orbit coupling.", "Within 0.3 eV of their top, the valence bands have maxima at Γ (one valley).", "The values without an axis are for grains of all orientations side by side. It can conduct under 5% as well along c as it does at best, so the coefficient there is of little use."]}, "run_times": {"this_property": ["r²SCAN+SOC single point with band energies, 3 runs (18 atoms, 48 k-points): from 10 s (bands at 33 k-points) to 31 s (bands at 67 k-points) on 16 vCPUs, summing to 53 s.", "BoltzTraP2, band interpolation and Boltzmann transport (18 atoms, 6 bands, 103 irreducible k-points): 3 s on 4 vCPUs (AMD EPYC).", "BoltzTraP2, band interpolation and search for valleys (18 atoms, 6 bands, 103 irreducible k-points): 2 s on 4 vCPUs (AMD EPYC).", "Together these used 14 vCPU-minutes."]}}